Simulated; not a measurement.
{"formula": "CoTiF6", "space_group": "C2/m", "property": "band gap", "method": {"name": "HSE06, without phonons or spin–orbit coupling", "program": "dft", "known_error": "In our tests on 44 magnetic insulators of 3d metals, HSE06 missed the measured gap, mostly an edge of absorption, by 0.7 eV on average, and was usually too wide."}, "notes": ["Whether the gap is direct is judged in the zone of the magnetic cell, which is twice as large as the crystal's primitive cell and folds its bands.", "Excitations within a partly filled d shell can absorb light far below this gap.", "The remaining notes are on the crystal's structure and ground state.", "r²SCAN+U can choose the wrong magnetic order, or give one to a crystal that really has none."], "structure": {"cell": {"a": 9.148, "b": 5.543, "c": 5.275, "beta": 124.35}, "sites": [["Co", "2a", 0, 0, 0], ["Ti", "2d", 0, 0.5, 0.5], ["F", "4i", 0.2616, 0, 0.1667], ["F", "8j", 0.0492, 0.2611, 0.3074]], "relaxed_in": "r²SCAN+U (U = 2.3 eV on Co and 1.4 eV on Ti)", "starting_structure": "a calculated one from the Alexandria database"}, "values": {"band_gap_eV": 3.84, "gap_type": "indirect", "least_direct_gap_eV": 3.92, "sizes_of_the_largest_moments_within_atomic_spheres_μB": {"Co": 2.67}}, "ground_state": {"method": "r²SCAN+U", "program": "dft", "energy_above_hull_meV_per_atom": 0, "band_gap_eV": 2.94, "magnetic_order": "antiferromagnetic"}, "run_times": {"this_property": ["HSE06 single point with band energies (16 atoms, 32 k-points, bands at 1 k-point, spin-polarised): 50 s on 16 vCPUs (AMD EPYC)."]}}